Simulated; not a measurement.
{"formula": "Hf4PdN2", "space_group": "Cmcm", "property": "optical response and colour of a metal", "method": {"name": "r²SCAN", "program": "dft", "known_error": "In our tests on 21 metals, its reflectance near 633 nm missed the measured one by 4 percentage points in the median, but by 19 to 28 in copper, TiN and AuAl₂, and in an earlier test by 38 in VN."}, "notes": ["The spectrum is that of independent particles, without local fields or spin–orbit coupling. The free electrons' damping isn't calculated, but taken as 0.1 eV. The transitions between bands are smeared by 0.1 eV, and their lifetimes, which would smooth peaks and dips, are left out.", "A reflectance is a flat surface's at normal incidence, and the colour is that of its mirror reflection in daylight. They and ε are means over polarisations. The film is free-standing and has that mean ε, and the sunlight is AM1.5G. The sphere is far smaller than the wavelength, and a value for a range is a mean over photon energy.", "The lowest plasmon is taken as the first energy at which ε₁ rises through zero with an ε₂ under 2, or under 5 if that zero is sharp. The strongest peak of energy loss can lie far higher. Over 8 eV ε₁ often grazes zero, so the plasmon can be many eV wide, and another zero could have counted. Its energy hasn't been tested against measurement."], "structure": {"cell": {"a": 3.289, "b": 11.049, "c": 11.644}, "sites": [["Hf", "4a", 0, 0, 0], ["Hf", "4c", 0, 0.4227, 0.25], ["Hf", "8f", 0, 0.2632, 0.6078], ["Pd", "4c", 0, 0.1117, 0.25], ["N", "8f", 0, 0.3664, 0.0595]], "relaxed_in": "r²SCAN", "starting_structure": "a calculated one from the Alexandria database"}, "values": {"unscreened_plasma_energy_of_free_electrons_eV": 3.37, "least_unscreened_plasma_energy_over_polarisations_eV": 1.99, "polarisation_of_plasmon_and_onset": "along a", "lowest_plasmon_eV": 16.2, "interband_onset_eV": null, "reflectance_percent": {"450 nm": 42, "550 nm": 48, "633 nm": 50, "650 nm": 51}, "permittivity_at_633_nm": {"ε1": 1.2, "ε2": 15}, "interband_ε2": {"0.5 eV": 53, "0.75 eV": 38, "1 eV": 28, "1.25 eV": 24, "1.5 eV": 19, "2 eV": 14, "3 eV": 11, "5 eV": 7.6}, "colour_CIELAB": {"L*": 74, "a*": 0, "b*": 5, "C*": 5}, "sunlight_absorbed_by_an_opaque_piece_percent": 47, "daylight_through_a_10_nm_film_percent": 32, "width_of_hyperbolic_range_eV": 0.0, "absorption_of_a_small_sphere_in_water_um2_per_um3": {"400 to 700 nm": 18, "700 to 1350 nm": 5.6}, "mean_interband_ε2_from_800_to_2500_nm": 31}, "ground_state": {"method": "r²SCAN", "program": "dft", "energy_above_hull_meV_per_atom": 27, "magnetic_order": "none"}, "notes_on_the_results": {"notes": ["The free electrons' plasma energy is 3.37 eV (4.4 along a, 3.3 along b and 2.0 along c). The plasmon is given for light polarised along a, where the crystal conducts best. That polarisation's ε₁ first rises through zero at 2.94 eV, but with an ε₂ of 9.0 that is too damped to count as a plasmon. The lowest zero that is sharp, or has little loss, is the plasmon at 16.20 eV.", "For light polarised along a, the ε₂ of the transitions between bands is already over 1 at 0.3 eV, the lowest energy that is looked at, so no onset is given. A clear window, in which it stays under 1 just above the plasmon, is looked for only where the plasmon lies under 5 eV.", "At 633 nm, by axis, ε is −4.4 + 14i along a, −1.8 + 16i along b and 9.7 + 14i along c. Depending on the polarisation, it reflects 55% along a, 52% along b and 43% along c, a contrast of 12 points.", "The absorption of a small sphere of it in water has no strong, clear peak between 0.5 and 5 eV, but rises to 41 μm² per μm³ by 5 eV. The sphere's plasmon needs ε₁ near −3.5 and a small ε₂.", "From 0.60 eV to 2.93 eV, ε₁ is negative for one polarisation and positive for another, and that is the widest of several such stretches. But to count as hyperbolic it has to be larger in size than ε₂ in both, and no such range is 0.05 eV wide. Within that stretch it comes nearest at 1.40 eV, where ε is −14 + 22i along a, −3.4 + 24i along b and 11 + 15i along c."]}, "run_times": {"this_property": ["r²SCAN single point with independent-particle optics (14 atoms, 324 k-points, 250 bands, k·p interpolation between the k-points): 8.1 min on 4 vCPUs (Intel Xeon)."]}}